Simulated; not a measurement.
{"formula": "Ca3(BO3)As", "space_group": "P6_3/mmc", "property": "infrared spectrum", "method": {"name": "r²SCAN, from the harmonic vibrations at Γ and the Born charges", "program": "dft", "known_error": "In our tests of r²SCAN on 200 measured infrared and Raman lines of 41 crystals, half of the frequencies were within 1.6% and nine in ten within 7%, soft ones worst, but no intensity was compared with a measurement."}, "notes": ["Only a few kinds of bond are examined in naming a mode's motion, so it may also stretch others.", "The lines are at their harmonic, transverse frequencies. Stability away from Γ wasn't calculated. Intensities are areas, averaged over directions and for a mole of the formula as it's written. A relative one has the largest as 100, and is null where symmetry forbids the line. Brackets give the direction of the field that is absorbed. Only the main shares of the kinetic energy are given.", "The remaining notes are on the crystal's structure and ground state.", "The gap in r²SCAN is typically 20 to 30% too narrow, by our tests."], "structure": {"cell": {"a": 5.072, "c": 12.116}, "sites": [["Ca", "2b", 0, 0, 0.25], ["Ca", "4f", "1/3", "2/3", 0.6057], ["B", "2c", "1/3", "2/3", 0.25], ["As", "2a", 0, 0, 0], ["O", "6h", 0.4891, 0.9782, 0.25]], "relaxed_in": "r²SCAN", "starting_structure": "a calculated one, made by putting other elements into a structure from the Materials Project or the Crystallography Open Database and relaxing it with the learned potential PET-OMat"}, "values": {"infrared_active_lines": 9, "strongest_line_cm-1": 1298, "its_intensity_km_per_mol": 2949, "total_intensity_km_per_mol": 5975, "highest_polar_longitudinal_frequency_cm-1": 1342, "lines": [{"frequency_cm-1": 82, "symmetry": "E2g", "relative_intensity": null, "raman_active": true, "kinetic_energy": "Ca 66%, O 28%"}, {"frequency_cm-1": 90, "symmetry": "E2u", "relative_intensity": null, "raman_active": false, "kinetic_energy": "As 90%"}, {"frequency_cm-1": 110, "symmetry": "B1u", "relative_intensity": null, "raman_active": false, "kinetic_energy": "O 100%", "motion": "turns BO₃ groups"}, {"frequency_cm-1": 110, "symmetry": "A2g", "relative_intensity": null, "raman_active": false, "kinetic_energy": "O 100%", "motion": "turns BO₃ groups"}, {"frequency_cm-1": 118, "symmetry": "E1u (⊥ c)", "relative_intensity": 10, "raman_active": false, "kinetic_energy": "As 70%, Ca 21%"}, {"frequency_cm-1": 126, "symmetry": "B1g", "relative_intensity": null, "raman_active": false, "kinetic_energy": "Ca 58%, O 34%"}, {"frequency_cm-1": 159, "symmetry": "B2u", "relative_intensity": null, "raman_active": false, "kinetic_energy": "As 92%"}, {"frequency_cm-1": 165, "symmetry": "E2u", "relative_intensity": null, "raman_active": false, "kinetic_energy": "Ca 84%"}, {"frequency_cm-1": 166, "symmetry": "A2u (∥ c)", "relative_intensity": 3, "raman_active": false, "kinetic_energy": "As 57%, Ca 36%"}, {"frequency_cm-1": 178, "symmetry": "E1g", "relative_intensity": null, "raman_active": true, "kinetic_energy": "Ca 92%"}, {"frequency_cm-1": 201, "symmetry": "E1u (⊥ c)", "relative_intensity": 6, "raman_active": false, "kinetic_energy": "Ca 87%"}, {"frequency_cm-1": 203, "symmetry": "E2g", "relative_intensity": null, "raman_active": true, "kinetic_energy": "Ca 81%, O 17%"}, {"frequency_cm-1": 214, "symmetry": "A2u (∥ c)", "relative_intensity": 5, "raman_active": false, "kinetic_energy": "Ca 88%"}, {"frequency_cm-1": 219, "symmetry": "B1g", "relative_intensity": null, "raman_active": false, "kinetic_energy": "Ca 100%"}, {"frequency_cm-1": 239, "symmetry": "E1u (⊥ c)", "relative_intensity": 43, "raman_active": false, "kinetic_energy": "O 49%, Ca 44%"}, {"frequency_cm-1": 245, "symmetry": "E2u", "relative_intensity": null, "raman_active": false, "kinetic_energy": "O 93%", "motion": "turns BO₃ groups"}, {"frequency_cm-1": 247, "symmetry": "E2g", "relative_intensity": null, "raman_active": true, "kinetic_energy": "Ca 53%, O 42%"}, {"frequency_cm-1": 249, "symmetry": "E1g", "relative_intensity": null, "raman_active": true, "kinetic_energy": "O 92%", "motion": "turns BO₃ groups"}, {"frequency_cm-1": 273, "symmetry": "B2u", "relative_intensity": null, "raman_active": false, "kinetic_energy": "Ca 91%"}, {"frequency_cm-1": 282, "symmetry": "A1g", "relative_intensity": null, "raman_active": true, "kinetic_energy": "Ca 100%"}, {"frequency_cm-1": 293, "symmetry": "A2u (∥ c)", "relative_intensity": 20, "raman_active": false, "kinetic_energy": "O 52%, Ca 28%, B 18%", "motion": "shifts BO₃ groups"}, {"frequency_cm-1": 377, "symmetry": "B1g", "relative_intensity": null, "raman_active": false, "kinetic_energy": "Ca 40%, O 36%, B 24%", "motion": "shifts BO₃ groups"}, {"frequency_cm-1": 602, "symmetry": "E1u (⊥ c)", "relative_intensity": 3, "raman_active": false, "kinetic_energy": "O 88%", "motion": "bends BO₃ groups"}, {"frequency_cm-1": 603, "symmetry": "E2g", "relative_intensity": null, "raman_active": true, "kinetic_energy": "O 89%", "motion": "bends BO₃ groups"}, {"frequency_cm-1": 722, "symmetry": "A2u (∥ c)", "relative_intensity": 12, "raman_active": false, "kinetic_energy": "B 76%, O 24%", "motion": "bends BO₃ groups"}, {"frequency_cm-1": 748, "symmetry": "B1g", "relative_intensity": null, "raman_active": false, "kinetic_energy": "B 68%, O 30%", "motion": "bends BO₃ groups"}, {"frequency_cm-1": 994, "symmetry": "B2u", "relative_intensity": null, "raman_active": false, "kinetic_energy": "O 100%", "motion": "stretches B–O symmetrically"}, {"frequency_cm-1": 994, "symmetry": "A1g", "relative_intensity": null, "raman_active": true, "kinetic_energy": "O 100%", "motion": "stretches B–O symmetrically"}, {"frequency_cm-1": 1298, "symmetry": "E1u (⊥ c)", "relative_intensity": 100, "raman_active": false, "kinetic_energy": "B 74%, O 25%", "motion": "stretches B–O antisymmetrically"}, {"frequency_cm-1": 1299, "symmetry": "E2g", "relative_intensity": null, "raman_active": true, "kinetic_energy": "B 75%, O 25%", "motion": "stretches B–O antisymmetrically"}]}, "ground_state": {"method": "r²SCAN", "program": "dft", "energy_above_hull_meV_per_atom": 0, "magnetic_order": "none"}, "notes_on_the_results": {"notes": ["By symmetry, the optical modes are 2A1g + 2E1g + 5E2g, seen in Raman spectra alone; 4A2u + 5E1u, seen in infrared spectra alone; and A2g + 4B1g + B1u + 3B2u + 3E2u, seen in neither.", "The Born charges, as means over directions and each element's atoms, are 2.32 for Ca, 2.29 for B, −2.59 for As and −2.22 for O. A line's dipole needn't follow from the mean Born charges, since their principal values run from 0.73 to 3.07 for B and from −2.69 to −1.88 for O."]}, "run_times": {"this_property": ["r²SCAN DFPT Γ-point phonons, permittivity and Born charges with their ground state (16 atoms, 81 k-points, further k-points of its own for the field's response): 52 s on 16 vCPUs (Intel Xeon)."]}}